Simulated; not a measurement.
{"formula": "Tl3Mg2US6", "space_group": "C2/m", "property": "band gap", "method": {"name": "HSE06, without phonons or spin–orbit coupling", "program": "dft", "known_error": "We have no test on such magnets, and in our tests on four magnetic dioxides of actinides HSE06 missed the measured gap by 0.3 eV on average."}, "notes": ["Whether the gap is direct is judged in the zone of the magnetic cell, which is twice as large as the crystal's primitive cell and folds its bands.", "Spin–orbit coupling, which is left out, splits a partly filled f shell, and may change this gap markedly.", "The remaining notes are on the crystal's structure and ground state.", "A partly filled 5f shell has several states in r²SCAN, and a calculation can end in one that is up to 0.1 eV per atom above the lowest, with another gap and another ranking of the magnetic orders.", "The ground state's moments on uranium are the spins alone, without the orbital moments that spin–orbit coupling brings. The real moments on uranium, and their order, may be quite different, or they may vanish.", "r²SCAN puts the filled 5f levels of uranium too high and the empty ones too low, so the real gap may be much wider than r²SCAN's.", "r²SCAN can choose the wrong magnetic order, or give one to a crystal that really has none."], "values": {"band_gap_eV": 2.13, "gap_type": "indirect", "least_direct_gap_eV": 2.37, "band_gap_with_spin_orbit_eV": null}, "structure": {"cell": {"a": 6.658, "b": 11.537, "c": 7.83, "beta": 106.38}, "sites": [["Tl", "2a", 0, 0, 0], ["Tl", "4g", 0, 0.3319, 0], ["Mg", "4h", 0, 0.1666, 0.5], ["U", "2d", 0, 0.5, 0.5], ["S", "4i", 0.2339, 0, 0.6933], ["S", "8j", 0.2291, 0.3349, 0.6911]], "relaxed_in": "r²SCAN", "starting_structure": "a calculated one from the Alexandria database"}, "ground_state": {"method": "r²SCAN", "program": "dft", "energy_above_hull_meV_per_atom": 0, "band_gap_eV": 1.47, "band_gap_with_spin_orbit_eV": 1.26, "magnetic_order": "antiferromagnetic"}, "notes_on_the_results": {"notes": ["HSE06 with spin–orbit coupling isn't set up here for magnets. The change that the coupling makes in r²SCAN would leave a gap of 1.92 eV, but what it does to this partly filled shell there needn't hold in HSE06."]}, "run_times": {"this_property": ["HSE06 single point with band energies, 2 runs (24 atoms, 20 k-points, bands at 3 k-points, spin-polarised): 9.3 to 9.4 min each on 32 vCPUs (Intel Xeon).", "PBEsol+U single point, 2 runs (24 atoms, 9 k-points, spin-polarised): 24 to 45 s each on 4 vCPUs (Intel Xeon).", "PBEsol+U search for the lowest filling of the orbitals (24 atoms, 9 k-points, spin-polarised, light settings): 45 s on 4 vCPUs (Intel Xeon).", "Together these used 10 vCPU-hours."]}}